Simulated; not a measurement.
{"formula": "ScSbSe3", "space_group": "P2_1/m", "property": "Mössbauer parameters", "of": {"nucleus": "121Sb"}, "method": {"name": "r²SCAN+rVV10", "program": "dft", "known_error": "In our tests its isomer shifts missed 16 measured ones by 0.5 mm/s on average, and its quadrupole couplings missed 83 measured ones of various elements, three of them Sb's, by 10% in the median."}, "notes": ["The parameters are for atoms at rest. The coupling is eQVzz, for a tabulated quadrupole moment Q of −543 mb (Stone, IAEA, INDC(NDS)-0833, 2021).", "The isomer shift is against InSb, from the density at the nucleus by a straight line that is fitted to measured shifts. In our tests that line put InSb itself at +0.47 mm/s, and not at zero. How well it ranks similar crystals hasn't been tested.", "Spin–orbit coupling is left out, which can move the gradients at and beside Sb. In our tests it moved some heavy elements' by next to nothing, and Bi's in Bi₂Se₃ by over half.", "The remaining notes are on the crystal's structure and ground state.", "Without spin–orbit coupling, a narrow gap in r²SCAN+rVV10 of a compound of Sb, Te, Hg or Tl can be too wide as well as too narrow."], "structure": {"cell": {"a": 7.007, "b": 3.888, "c": 9.657, "beta": 89.95}, "sites": [["Sc", "2e", 0.0687, 0.25, 0.3262], ["Sb", "2e", 0.4195, 0.25, 0.7017], ["Se", "2e", 0.0876, 0.25, 0.8322], ["Se", "2e", 0.3969, 0.25, 0.1588], ["Se", "2e", 0.7771, 0.25, 0.5095]], "relaxed_in": "r²SCAN+rVV10", "starting_structure": "a calculated one from the Alexandria database"}, "values": {"sites": {"Sb": {"isomer_shift_mm_per_s": -6.56, "quadrupole_coupling_mm_per_s": 3.75, "Vzz_1e21_V_per_m2": -8.56, "asymmetry": 0.04, "Vzz_axis": "at 47° to its shortest bond (to Se)"}}}, "ground_state": {"method": "r²SCAN+rVV10", "program": "dft", "energy_above_hull_meV_per_atom": 27, "magnetic_order": "none"}, "notes_on_the_results": {"notes": ["By Löwdin's projections, Sb's valence shell holds 1.90 s and 2.45 p electrons, of which the p orbital along the axis of Vzz holds 0.87 electrons, and the two across it 0.79 each on average. These counts move charge from anions to cations, so they compare only between sites with like neighbours, and to about 0.03 electron. So small an imbalance says little about the gradient. In a few test crystals an s electron was worth about −19 mm/s of shift, and a p electron +1."]}, "run_times": {"this_property": ["r²SCAN+rVV10 single point with electric field gradients (10 atoms, 144 k-points): 17 s on 4 vCPUs (AMD EPYC).", "r²SCAN+rVV10 single point (10 atoms, 144 k-points): 21 s on 4 vCPUs (AMD EPYC).", "Together these used 2.5 vCPU-minutes."]}}